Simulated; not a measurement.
{"formula": "ScTiSn", "space_group": "P4/nmm", "property": "electric field gradients and quadrupole couplings", "method": {"name": "r²SCAN", "program": "dft", "known_error": "In our tests on 74 crystals, none a known magnet or with a U, 83 quadrupole couplings lay typically 10% from the measured ones, but small ones can be far off, and in four salts with nearly degenerate d orbitals Fe's Mössbauer splittings were mostly 1.6 to 3 times too large."}, "notes": ["The gradients are for atoms at rest. Vzz is the tensor's principal value of largest size. A coupling is the size of eQVzz/h, for the isotope's tabulated quadrupole moment Q (Stone, IAEA, INDC(NDS)-0833, 2021).", "Spin–orbit coupling is left out, which can move the gradients at and beside Sn. In our tests it moved some heavy elements' by next to nothing, and Bi's in Bi₂Se₃ by over half.", "The gradients are those of the magnetic state, whose order, uneven filling of the orbitals or slight distortion can give a site a gradient or an asymmetry that the structure's symmetry forbids. Where it makes a site's atoms differ, the largest is given. An NQR line leaves out the hyperfine field of that order, which would split it.", "The remaining notes are on the crystal's structure and ground state.", "r²SCAN can give a metal moments that are too large, or that the real one lacks, and can choose the wrong order."], "caution": "Some of these results are doubtful; see the notes after them.", "structure": {"origin_choice": 2, "cell": {"a": 4.12, "c": 7.644}, "sites": [["Sc", "2c", 0.25, 0.25, 0.3366], ["Ti", "2a", 0.75, 0.25, 0], ["Sn", "2c", 0.25, 0.25, 0.7319]], "relaxed_in": "r²SCAN", "starting_structure": "a calculated one from the Alexandria database"}, "values": {"sites": {"Sc": {"Vzz_1e21_V_per_m2": -1.77, "asymmetry": 0.0, "Vzz_axis": "along c (towards a neighbouring Sn)", "isotope": "45Sc", "quadrupole_coupling_size_MHz": 9.39, "highest_NQR_line_MHz": 2.01}, "Ti": {"Vzz_1e21_V_per_m2": 0.24, "asymmetry": 0.0, "isotope": "49Ti", "quadrupole_coupling_size_MHz": 1.45, "highest_NQR_line_MHz": 0.31}, "Sn": {"Vzz_1e21_V_per_m2": -0.55, "asymmetry": 0.0}}}, "ground_state": {"method": "r²SCAN", "program": "dft", "energy_above_hull_meV_per_atom": 0, "magnetic_order": "antiferromagnetic"}, "notes_on_the_results": {"notes": ["At Ti and Sn, a coarser mesh of k-points may change the gradient by up to a quarter, or by 0.04 × 10²¹ V/m² where it is small."]}, "run_times": {"this_property": ["r²SCAN single point with electric field gradients, 2 runs (12 atoms, spin-polarised): 19 s (324 k-points) and 23 s (726 k-points) on 16 vCPUs (AMD EPYC)."]}}